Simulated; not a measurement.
{"formula": "Au7GaSn2Sb2", "space_group": "I4/mmm", "property": "relaxed structure and formation energy", "method": {"name": "r²SCAN", "program": "dft", "known_error": "On alloys and other crystals with few anions or none in our tests, it missed measured formation enthalpies by 0.05 eV per atom and volumes by 1.5% on average. Its competing phases and elements may have used any of our builds. Put on one zero, their energies agreed within 0.13 meV per atom in nine of ten, but about one magnetic run in fifty ended in another state."}, "notes": ["A learned potential took the relaxation's first steps, and DFT finished it. No distortion of lower symmetry was looked for, except any that an order of spins or orbitals brings, so the crystal may be unstable against one.", "The values with spin–orbit coupling rest on a further run, with no atom moved. All the others leave it out.", "The hull is built from a list of measured and predicted phases of these elements, in the same method. Most of those were relaxed by a learned potential and then loosely by DFT, which in a few left the potential's cell as it was.", "In our tests the cohesive energies of 22 transition metals missed by 0.4 eV per atom on average, and a compound carries its elements' errors in proportion.", "The states at the Fermi level are averaged over about 0.1 eV.", "A label such as Au1 counts that element's sites, in the structure's order.", "Our list of phases has no other structure of this formula, so none was compared.", "r²SCAN puts grey tin, the reference for Sn, about 0.1 eV per atom too far below white tin, the metal (against the real difference in Mehl et al., arXiv:2010.07168). So a metal's formation energy can be about 0.1 eV too high for each Sn atom, as our fit to measured intermetallics also finds, with a wide scatter. That changes its energy above the hull only where elemental Sn is a competing phase."], "structure": {"cell": {"a": 4.103, "c": 32.323}, "sites": [["Au", "2a", 0, 0, 0], ["Au", "4e", 0, 0, 0.2037], ["Au", "8g", 0, 0.5, 0.0642], ["Ga", "2b", 0, 0, 0.5], ["Sn", "4e", 0, 0, 0.1208], ["Sb", "4e", 0, 0, 0.2873]], "relaxed_in": "r²SCAN", "before_relaxation": {"source": "a calculated one from the Alexandria database", "space_group": "I4/mmm", "cell": {"a": 4.13, "c": 32.99}, "sites": [["Au", "2a", 0, 0, 0], ["Au", "4e", 0, 0, 0.2038], ["Au", "8g", 0, 0.5, 0.0646], ["Ga", "2b", 0, 0, 0.5], ["Sn", "4e", 0, 0, 0.1215], ["Sb", "4e", 0, 0, 0.2868]]}}, "values": {"formation_energy_eV_per_atom": -0.009, "energy_above_hull_meV_per_atom": 89, "cohesive_energy_eV_per_atom": 3.21, "band_gap_eV": 0.0, "states_at_fermi_level_per_eV_per_atom": 0.4, "unenhanced_sommerfeld_coefficient_mJ_per_K2_per_mol_of_atoms": 0.94, "density_g_per_cm3": 11.78, "volume_Å3_per_atom": 22.67, "magnetic_order": "none", "formation_energy_with_spin_orbit_eV_per_atom": -0.015, "band_gap_with_spin_orbit_eV": 0.0, "states_at_fermi_level_with_spin_orbit_per_eV_per_atom": 0.39, "dimensions_of_bonding": 3, "is_polar": false, "nearest_neighbours_Å": {"Au–Sn": 2.68, "Au–Sb": 2.7, "Au–Ga": 2.9}, "neighbours": {"Au1": "4 Ga at 2.90 Å and 8 Au at 2.92 Å [cuboctahedron]", "Au2": "1 Sn at 2.68 Å and 5 Sb (1 at 2.70 and 4 at 2.92 Å)", "Au3": "2 Sn at 2.75 Å, 6 Au (4 at 2.90 and 2 at 2.92 Å) and 2 Ga at 2.92 Å", "Ga": "12 Au (4 at 2.90 and 8 at 2.92 Å) [cuboctahedron]", "Sn": "5 Au (1 at 2.68 and 4 at 2.75 Å)", "Sb": "5 Au (1 at 2.70 and 4 at 2.92 Å) [square pyramid]"}, "shortest_distances_of_other_pairs_Å": {"Sb–Sb": 3.77}, "lowest_mixture_of_other_formulas": [{"formula": "AuSn", "space_group": "P6_3/mmc", "share_of_atoms": 0.333, "formation_energy_eV_per_atom": -0.13, "structure_is_from": "the Materials Project"}, {"formula": "AuSb2", "space_group": "Pa-3", "share_of_atoms": 0.25, "formation_energy_eV_per_atom": -0.059, "structure_is_from": "the Materials Project"}, {"formula": "Au3Ga2", "space_group": "Pnma", "share_of_atoms": 0.208, "formation_energy_eV_per_atom": -0.187, "structure_is_from": "Alexandria"}, {"formula": "Au", "share_of_atoms": 0.208}], "energy_above_that_mixture_meV_per_atom": 89}, "notes_on_the_results": {"notes": ["The formation energy is relative to fcc Au, α-Ga, grey Sn and rhombohedral Sb.", "No lower state came from starting with parallel spins."]}, "run_times": {"relaxation_and_ground_state": ["The learned potential PET-MAD, first guess at the structure, which DFT may not use (12 atoms): 23 s on 4 vCPUs (AMD EPYC).", "r²SCAN single point, 5 runs (12 atoms): from 15 s (49 k-points, spin-polarised) to 40 s (324 k-points) on 4 vCPUs (Intel Xeon), summing to 2.4 min.", "r²SCAN relaxation, 2 runs (12 atoms, 5 steps): 13 s (324 k-points) and 19 s (243 k-points) on 16 vCPUs.", "r²SCAN single point with band energies (12 atoms, 200 k-points, bands at 103 k-points): 38 s on 16 vCPUs (Intel Xeon).", "r²SCAN single point with density of states (12 atoms, 81 k-points, 648-point k-mesh for the density of states): 7 s on 16 vCPUs (AMD EPYC).", "r²SCAN+SOC single point with density of states (12 atoms, 81 k-points, 648-point k-mesh for the density of states): 32 s on 16 vCPUs (Intel Xeon).", "Together these used 40 vCPU-minutes."]}}